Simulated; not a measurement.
{"formula": "MgCu2In", "space_group": "P6_3/mmc", "property": "Bader charges", "method": {"name": "r²SCAN, with Bader's analysis of the density", "program": "our DFT code", "known_error": "In our tests on over 100 crystals, our DFT code's and VASP's mean charges of an element differed by 0.01 e in the median, and by about 0.3 e at most, in perchlorates, where our DFT code's match a calculation with all the electrons."}, "notes": ["A Bader charge is not an oxidation state: in a salt it's usually smaller, and in an alloy it also counts how the atoms share the space.", "Our own script averages the atoms' charges, and gives any maximum of the density on a bond between two like atoms of a non-metal or metalloid to those atoms.", "Electrons between the atoms, as in an electride, count as an atom's unless the density has a maximum there."], "caution": "The crystal's structure or ground state is in some doubt; see the notes after the results.", "structure": {"cell": {"a": 4.372, "c": 7.965}, "sites": [["Mg", "2c", "1/3", "2/3", 0.25], ["Cu", "4f", "1/3", "2/3", 0.5924], ["In", "2a", 0, 0, 0]], "relaxed_in": "r²SCAN", "starting_structure": "a calculated one from the Alexandria database"}, "values": {"mean_charges_e": {"Mg": 1.58, "Cu": -0.77, "In": -0.05}, "mean_basin_volumes_Å3": {"Mg": 6.2, "Cu": 18.7, "In": 22.2}}, "ground_state": {"method": "r²SCAN", "program": "our DFT code", "energy_above_hull_meV_per_atom": 21, "magnetic_order": "none"}, "notes_on_the_results": {"notes": ["The remaining notes are on the crystal's structure and ground state.", "Learned potentials relaxed some other structures of this formula and put them higher, and DFT didn't calculate them, so one may still be lower."]}, "run_times": {"this_property": ["Our DFT code, r²SCAN single point with Bader charges (8 atoms, 847 k-points): 18 s on 4 vCPUs (AMD EPYC)."]}}